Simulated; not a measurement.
{"formula": "AuScO2", "space_group": "R-3m", "property": "elastic stiffness", "method": {"name": "r²SCAN, from the stresses under strains of about 1% with the atoms relaxed, at 0 K", "program": "dft", "known_error": "In our tests of r²SCAN on semiconductors and insulators without moments, the bulk modulus was typically 6% from the measured one (167 crystals), and the shear modulus 4%, mostly too high (57)."}, "notes": ["The constants are the independent ones, in Voigt's notation, with x along a and y in the plane of a and b.", "The first three moduli are a polycrystal's, as Hill's means of Reuss's and Voigt's bounds, and they give the sound speeds and the Debye temperature. The hydrostatic bulk modulus is a single crystal's, in the limit of zero pressure. The minimum conductivity is Cahill's estimate of what vibrations alone would carry in the same solid fully disordered, at high temperature, and isn't the crystal's.", "An elastically stable crystal can still have unstable vibrations.", "The values leave out spin–orbit coupling.", "The remaining notes are on the crystal's structure and ground state.", "In our tests on compounds of Rh, Ir, Pd, Pt or Au with oxygen or a halogen, the gap in r²SCAN was typically 30 to 50% narrower than HSE06's, which may itself be too wide.", "With spin–orbit coupling a gap in r²SCAN is usually too narrow, so it needn't be nearer the real one than the gap without."], "caution": "Some of these results are doubtful; see the notes after them.", "structure": {"cell": {"a": 3.236, "c": 18.255}, "sites": [["Au", "3a", 0, 0, 0], ["Sc", "3b", 0, 0, 0.5], ["O", "6c", 0, 0, 0.112]], "relaxed_in": "r²SCAN", "starting_structure": "a calculated one from the Open Quantum Materials Database"}, "values": {"bulk_modulus_GPa": 150, "shear_modulus_GPa": 44.2, "young_modulus_GPa": 121, "poisson_ratio": 0.37, "elastically_stable": true, "elastic_constants_GPa": {"C11": 216, "C12": 75.5, "C13": 113, "C33": 382, "C44": 17.8, "C14": 1.1}, "density_g_per_cm3": 8.24, "hydrostatic_bulk_modulus_GPa": 142, "bulk_modulus_bounds_GPa": [142, 158], "shear_modulus_bounds_GPa": [33.0, 55.5], "universal_anisotropy_index": 3.5, "bulk_over_shear_modulus": 3.39, "young_moduli_along_x_y_z_GPa": [173, 173, 295], "linear_compressibilities_along_x_y_z_per_TPa": [3.13, 3.13, 0.77], "longitudinal_sound_speed_km_per_s": 5.03, "transverse_sound_speed_km_per_s": 2.32, "mean_sound_speed_km_per_s": 2.61, "debye_temperature_K": 324, "minimum_lattice_thermal_conductivity_W_per_m_K": 0.93}, "ground_state": {"method": "r²SCAN", "program": "dft", "energy_above_hull_meV_per_atom": 18, "magnetic_order": "none"}, "notes_on_the_results": {"notes": ["The crystal is so anisotropic that its polycrystal's shear modulus, and what follows from that, is only a rough guide."]}, "run_times": {"this_property": ["r²SCAN relaxation in a fixed cell for the elastic constants, 5 runs (4 atoms, 432 k-points): from 9 s (2 steps) to 15 s (4 steps) on 4 vCPUs (AMD EPYC), summing to 64 s."]}}